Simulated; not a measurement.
{"formula": "La6N2Se3S", "space_group": "C2/m", "property": "band gap", "method": {"name": "HSE06, without phonons or spin–orbit coupling", "program": "dft", "known_error": "In our tests HSE06 closed several narrow gaps, of up to 0.3 eV, and an optical one of 0.75 eV. A zero can also be false where the real crystal has a lower symmetry."}, "notes": ["The calculation keeps the crystal's symmetry, so it could miss a gap that needs orbitals or charges to order, or atoms to pair."], "structure": {"cell": {"a": 6.998, "b": 12.109, "c": 7.297, "beta": 108.7}, "sites": [["La", "4i", 0.2143, 0, 0.2074], ["La", "8j", 0.2472, 0.3225, 0.2109], ["N", "4g", 0, 0.1678, 0], ["Se", "2c", 0, 0, 0.5], ["Se", "4h", 0, 0.34, 0.5], ["S", "2b", 0, 0.5, 0]], "relaxed_in": "r²SCAN", "starting_structure": "a calculated one from the Alexandria database"}, "values": {"band_gap_eV": 0.0}, "ground_state": {"method": "r²SCAN", "program": "dft", "energy_above_hull_meV_per_atom": 34, "band_gap_eV": 0.0, "magnetic_order": "none"}, "run_times": {"this_property": ["HSE06 single point with band energies (12 atoms, 63 k-points, bands at 13 k-points): 30 s on 16 vCPUs (AMD EPYC)."]}}